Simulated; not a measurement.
{"formula": "ThAl2", "space_group": "Fd-3m", "property": "Bader charges", "method": {"name": "r²SCAN, with Bader's analysis of the density", "program": "our DFT code", "known_error": "In our tests on over 100 crystals, our DFT code's and VASP's mean charges of an element differed by 0.01 e in the median, and by about 0.3 e at most, in perchlorates, where our DFT code's match a calculation with all the electrons."}, "notes": ["A Bader charge is not an oxidation state: in a salt it's usually smaller, and in an alloy it also counts how the atoms share the space.", "Our own script averages the atoms' charges, and gives any maximum of the density on a bond between two like atoms of a non-metal or metalloid to those atoms.", "Electrons between the atoms, as in an electride, count as an atom's unless the density has a maximum there.", "The values leave out spin–orbit coupling.", "The remaining notes are on the crystal's structure and ground state.", "A real form can lie above another if it is made at high pressure or temperature. DFT can also misrank two forms, as r²SCAN puts rutile above anatase, and hcp Co above bcc."], "caution": "The crystal's structure or ground state is in some doubt; see the notes after the results.", "structure": {"origin_choice": 2, "cell": {"a": 8.036}, "sites": [["Th", "8a", 0.125, 0.125, 0.125], ["Al", "16d", 0.5, 0.5, 0.5]], "relaxed_in": "r²SCAN", "starting_structure": "a calculated one from the Materials Project"}, "values": {"mean_charges_e": {"Th": 1.0, "Al": -0.5}, "mean_basin_volumes_Å3": {"Th": 25.5, "Al": 19.7}}, "ground_state": {"method": "r²SCAN", "program": "our DFT code", "energy_above_hull_meV_per_atom": 58, "magnetic_order": "none"}, "notes_on_the_results": {"notes": ["The remaining notes are on the crystal's structure and ground state.", "The crystal lies 58 meV per atom above another structure of this formula, a measured one (COD 2310353) in space group P6/mmm."]}, "run_times": {"this_property": ["Our DFT code, r²SCAN single point with Bader charges (6 atoms, 9×9×9 k-mesh): 9 s on 4 vCPUs (AMD EPYC)."]}}